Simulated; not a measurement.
{"material": "Er₃Si₅ on AlGaSb₂(110)", "family": "semiconductors under one contact", "design": {"semiconductor": "AlGaSb2", "face": "(110)", "contact": "Er3Si5"}, "name": "Er₃Si₅ on AlGaSb₂(110)", "semiconductor": "AlGaSb2", "semiconductor_face": "(110)", "contact": "Er3Si5", "contact_structure": "AlB₂ type with ordered vacancies", "contact_space_group": "P-62m", "spin": "none, so any magnetic order is left out", "terminating_element": null, "segregated_element": null, "method": "Periodic cells of alternating semiconductor and contact, each with two interfaces and its own orientation of the contact, which takes the strain. The learned potential PET-MAD chose each cell's endings and arrangement. Our DFT code then relaxed all but the semiconductor's middle in r²SCAN (PAW, 480 eV). A barrier joins r²SCAN's Fermi level to the bulk's HSE06 band edges through the electrostatic potential in that middle, with spin–orbit coupling in the valence edge. It and the interface energy are means of the cell's two interfaces. The interface energy is against the bulk semiconductor and the strained contact, whose strain energy is the learned potential's, at the chemical potentials given, which are in the middle of any range that is left free, and against the pure element for any added atoms. That with no reservoir has each cell at the potentials that favour it least, of those that the two crystals allow with the difference between the two mixed elements held as given. A relaxation has settled once its forces are under 0.12 eV/Å and the next step promises under 0.03 eV, or once they are under 0.35 eV/Å and two steps have gained under 0.03 eV.", "check_against_measurements": {"summary": "The calculated electron barriers were compared with 84 published values, for cleanly laid metals and a few silicides on 16 semiconductors, and their difference between two semiconductors under one contact was 0.42 eV off (root mean square), or 0.38 eV without two partly finished cases. Diamond, SiC, GaN and ZnO were then set aside, as their barriers had been 0.6 to 1.2 eV off in separate checks of changing the contact, and on the other eleven it was 0.30 eV off, against 0.58 eV for predicting none, with barriers that were 0.16 eV too low on average, and nearly 0.4 eV on ZnS, ZnTe and CdTe. The difference between two contacts on one III–V crystal was worse than predicting none, and so was that between two nitrides or other such compounds on Si or Ge. On Ge, counting a later comparison, six of the seven contacts that were calculated under 0.35 eV measure 0.49 to 0.60. The ordered alloys, InAs, GaSb, AlSb, AlP, BP, BAs, BeTe, CdSe, the polar faces of CdS, compound contacts on any of these but Si and Ge, hole barriers, interface energies and the effect of changing the face are unchecked.", "properties": {"electron barrier": {"bar": "missed, with an error in a change of 0.42 eV, against a bar of 0.40 and 1.50 for predicting no change, once two partly finished cases are counted", "least_change_taken_as_resolved": "0.45 eV"}}, "failed": {"a barrier's change between two contacts on one III–V crystal": "an error in a change of 0.22 eV, against a bar of 0.40 and 0.17 for predicting no change", "a barrier's change between two nitrides or other such compounds on Si or Ge": "an error in a change of 0.36 eV, against a bar of 0.40 and 0.26 for predicting no change"}}, "known_limit": "Where our DFT code holds a lanthanide's 4f shell in the core, it uses pslibrary's PAW files with an added f projector. That projector was set by agreement with VASP, so a repeat in VASP isn't wholly independent.", "notes": ["the 4f electrons of Er are held in the core, as for a trivalent atom", "every interface is clean and at 0 K; the search lets the outer 3 to 4 Å of each crystal mix, which for a reactive metal can take up most or all of the contact, as that may be only 11 Å thick", "the search is short and can miss the lowest arrangement, and the barriers have no image lowering or band bending", "the k-mesh is shifted to leave out the zone's centre, so states at a band's very edge aren't sampled; a negative barrier means that the Fermi level lies in the band, and its size is rough", "VASP supplied the band edges' small steps from the k-mesh to the true extrema, and the spin–orbit shift", "the learned potential was given Y in place of Er", "the two mixed elements' chemical potentials differ as the energies of formation of AlSb and GaSb do, or as nearly as the contact allows", "AlGaSb₂ is an ordered crystal, which stands for the alloy with equal parts", "a parent compound's calculated gap is 0.2 to 0.4 eV too narrow, so this crystal's is probably narrower than the real alloy's"], "caution": "Some of these results are doubtful; see the notes after them.", "electron_barrier_eV": 0.19, "hole_barrier_eV": 0.66, "hse06_band_gap_eV": 0.85, "interface_energy_J_per_m2": -0.11, "interface_energy_with_no_reservoir_J_per_m2": 0.65, "values_are": "means over the cells", "cells_without_a_result": 0, "barrier_standard_error_eV": 0.1, "barrier_standard_error_is": "from the 0.14 eV by which such a contact's cells usually scatter", "chemical_potentials_against_the_elements_eV": {"Al": -0.3, "Ga": -0.23, "Sb": -0.23, "Er": -0.93, "Si": -0.56}, "cells": [{"contact_face": "(10-10)", "contact_strains_percent": [5.9, -5.7], "area_angstrom2": 53.6, "formula": "Al12Er17Ga11Sb23Si18", "electron_barrier_eV": 0.14, "hole_barrier_eV": 0.71, "interface_energy_J_per_m2": -0.13, "rough_electron_barriers_at_the_semiconductors_upper_and_lower_faces_from_the_field_in_its_middle_eV": [0.08, 0.2], "k_mesh": [4, 4, 1], "largest_force_eV_per_angstrom": 0.075, "relaxation_settled": true, "thickest_mixed_layer_angstrom": 0.1, "contact_atoms": 35, "contact_atoms_over_3.6_angstrom_from_the_semiconductors": 24, "structure_from_the_learned_potential": {"lattice_angstrom": [[4.358, 6.152, 0.0], [-4.358, 6.152, 0.0], [0.063, -0.009, 38.576]], "species": ["Er", "Er", "Si", "Si", "Si", "Si", "Er", "Er", "Ga", "Er", "Sb", "Sb", "Sb", "Al", "Al", "Ga", "Sb", "Ga", "Sb", "Sb", "Al", "Sb", "Al", "Ga", "Sb", "Ga", "Sb", "Sb", "Al", "Sb", "Al", "Ga", "Sb", "Ga", "Sb", "Sb", "Al", "Sb", "Al", "Ga", "Sb", "Ga", "Sb", "Al", "Al", "Sb", "Sb", "Sb", "Ga", "Sb", "Ga", "Al", "Al", "Sb", "Sb", "Er", "Er", "Er", "Er", "Si", "Si", "Si", "Si", "Er", "Er", "Er", "Er", "Si", "Si", "Si", "Si", "Er", "Er", "Si", "Si", "Si", "Si", "Si", "Si", "Er", "Er"], "cartesian_positions_angstrom": [[2.133, 7.646, -14.738], [-2.279, 7.684, -14.672], [-0.062, 11.898, -14.337], [-0.069, 5.83, -14.197], [-0.042, 9.536, -14.125], [-0.105, 3.434, -14.118], [2.159, 4.653, -12.547], [-2.26, 4.706, -12.527], [3.033, 7.712, -11.903], [0.105, 7.702, -11.766], [-2.971, 7.659, -11.615], [-0.027, 10.698, -10.029], [0.013, 4.903, -9.987], [-2.036, 3.048, -9.862], [2.074, 3.116, -9.626], [-0.022, 12.207, -7.697], [2.228, 7.707, -7.655], [0.02, 6.193, -7.632], [-2.224, 7.637, -7.561], [0.0, 10.772, -5.448], [2.179, 3.076, -5.448], [0.0, 4.62, -5.448], [-2.179, 3.076, -5.448], [4.358, 6.152, -3.269], [-2.179, 7.684, -3.269], [0.0, 6.152, -3.269], [2.179, 7.684, -3.269], [0.0, 10.772, -1.09], [2.179, 3.076, -1.09], [0.0, 4.62, -1.09], [-2.179, 3.076, -1.09], [4.358, 6.152, 1.09], [-2.179, 7.684, 1.09], [0.0, 6.152, 1.09], [2.179, 7.684, 1.09], [0.0, 10.772, 3.269], [2.179, 3.076, 3.269], [0.0, 4.62, 3.269], [-2.179, 3.076, 3.269], [4.358, 6.152, 5.448], [-2.179, 7.684, 5.448], [0.0, 6.152, 5.448], [2.179, 7.684, 5.448], [-2.185, 9.235, 7.598], [2.173, 9.234, 7.598], [-0.004, 10.763, 7.639], [-0.006, 4.612, 7.64], [2.178, 7.708, 9.796], [-0.001, 12.296, 9.817], [-2.18, 7.707, 9.795], [-0.001, 6.144, 9.818], [2.168, 9.164, 12.028], [-2.188, 9.164, 12.028], [-0.012, 10.936, 12.18], [-0.012, 4.783, 12.182], [-0.014, 7.67, 13.852], [-0.014, 1.519, 13.849], [2.165, 4.622, 14.598], [-2.193, 4.622, 14.598], [-0.013, 9.556, 16.134], [-0.013, 3.402, 16.135], [-0.013, 5.822, 16.206], [-0.013, 11.978, 16.198], [-2.192, 7.657, 16.723], [2.167, 7.656, 16.723], [-2.194, 4.583, 18.261], [2.173, 4.584, 18.263], [-0.012, 8.776, 18.446], [-0.011, 2.63, 18.447], [-0.01, 6.433, 18.631], [-0.008, 0.287, 18.624], [2.167, 7.758, 20.283], [-2.19, 7.76, 20.293], [-0.006, 10.348, 20.294], [-0.009, 4.221, 20.284], [-0.01, 6.44, 21.965], [-0.006, 0.283, 21.874], [-0.008, 8.762, 22.143], [-0.012, 2.64, 22.154], [2.174, 4.578, 22.326], [-2.188, 4.588, 22.325]]}, "structure_relaxed_in_r2scan": {"lattice_angstrom": [[4.358, 6.152, 0.0], [-4.358, 6.152, 0.0], [0.05, 0.013, 38.4]], "species": ["Er", "Er", "Si", "Si", "Si", "Si", "Er", "Er", "Ga", "Er", "Sb", "Sb", "Sb", "Al", "Al", "Ga", "Sb", "Ga", "Sb", "Sb", "Al", "Sb", "Al", "Ga", "Sb", "Ga", "Sb", "Sb", "Al", "Sb", "Al", "Ga", "Sb", "Ga", "Sb", "Sb", "Al", "Sb", "Al", "Ga", "Sb", "Ga", "Sb", "Al", "Al", "Sb", "Sb", "Sb", "Ga", "Sb", "Ga", "Al", "Al", "Sb", "Sb", "Er", "Er", "Er", "Er", "Si", "Si", "Si", "Si", "Er", "Er", "Er", "Er", "Si", "Si", "Si", "Si", "Er", "Er", "Si", "Si", "Si", "Si", "Si", "Si", "Er", "Er"], "cartesian_positions_angstrom": [[2.143, 7.616, -14.695], [-2.252, 7.661, -14.648], [-0.046, 11.882, -14.307], [-0.06, 5.815, -14.147], [-0.021, 9.512, -14.062], [-0.105, 3.417, -14.08], [2.177, 4.658, -12.542], [-2.26, 4.69, -12.52], [2.995, 7.676, -11.854], [0.109, 7.665, -11.758], [-2.95, 7.657, -11.629], [-0.017, 10.697, -10.055], [-0.004, 4.898, -9.987], [-2.063, 3.015, -9.854], [2.067, 3.127, -9.658], [-0.02, 12.201, -7.718], [2.226, 7.702, -7.63], [0.008, 6.204, -7.646], [-2.233, 7.662, -7.578], [0.0, 10.772, -5.448], [2.179, 3.076, -5.448], [0.0, 4.62, -5.448], [-2.179, 3.076, -5.448], [4.358, 6.152, -3.269], [-2.179, 7.684, -3.269], [0.0, 6.152, -3.269], [2.179, 7.684, -3.269], [0.0, 10.772, -1.09], [2.179, 3.076, -1.09], [0.0, 4.62, -1.09], [-2.179, 3.076, -1.09], [4.358, 6.152, 1.09], [-2.179, 7.684, 1.09], [0.0, 6.152, 1.09], [2.179, 7.684, 1.09], [0.0, 10.772, 3.269], [2.179, 3.076, 3.269], [0.0, 4.62, 3.269], [-2.179, 3.076, 3.269], [4.358, 6.152, 5.448], [-2.179, 7.684, 5.448], [0.0, 6.152, 5.448], [2.179, 7.684, 5.448], [-2.182, 9.226, 7.632], [2.178, 9.227, 7.633], [-0.002, 10.774, 7.637], [-0.002, 4.625, 7.636], [2.178, 7.71, 9.846], [-0.004, 12.278, 9.854], [-2.185, 7.71, 9.845], [-0.003, 6.132, 9.852], [2.169, 9.172, 12.098], [-2.187, 9.163, 12.103], [-0.01, 10.95, 12.229], [-0.008, 4.797, 12.219], [-0.003, 7.701, 13.864], [-0.018, 1.545, 13.853], [2.168, 4.664, 14.626], [-2.188, 4.668, 14.624], [-0.008, 9.552, 16.097], [-0.01, 3.401, 16.105], [-0.01, 5.834, 16.186], [-0.01, 11.979, 16.187], [-2.189, 7.644, 16.719], [2.169, 7.645, 16.721], [-2.192, 4.572, 18.172], [2.169, 4.573, 18.168], [-0.014, 8.772, 18.39], [-0.009, 2.619, 18.393], [-0.01, 6.426, 18.644], [-0.011, 0.28, 18.617], [2.173, 7.796, 20.216], [-2.192, 7.804, 20.223], [-0.01, 10.314, 20.221], [-0.009, 4.158, 20.212], [-0.012, 6.443, 21.844], [-0.003, 0.269, 21.746], [-0.009, 8.762, 22.064], [-0.012, 2.618, 22.069], [2.165, 4.565, 22.269], [-2.18, 4.579, 22.27]]}}, {"contact_face": "(10-10)", "contact_strains_percent": [5.9, -5.7], "area_angstrom2": 53.6, "formula": "Al11Er19Ga12Sb23Si24", "electron_barrier_eV": 0.24, "hole_barrier_eV": 0.61, "interface_energy_J_per_m2": -0.08, "rough_electron_barriers_at_the_semiconductors_upper_and_lower_faces_from_the_field_in_its_middle_eV": [0.1, 0.38], "k_mesh": [4, 4, 1], "largest_force_eV_per_angstrom": 0.108, "relaxation_settled": true, "thickest_mixed_layer_angstrom": 0.2, "contact_atoms": 43, "contact_atoms_over_3.6_angstrom_from_the_semiconductors": 30, "structure_from_the_learned_potential": {"lattice_angstrom": [[4.358, 6.152, 0.0], [-4.358, 6.152, 0.0], [2.044, 2.697, 40.786]], "species": ["Er", "Er", "Si", "Si", "Si", "Si", "Er", "Er", "Ga", "Ga", "Sb", "Sb", "Sb", "Sb", "Al", "Al", "Ga", "Ga", "Sb", "Sb", "Sb", "Al", "Sb", "Al", "Ga", "Sb", "Ga", "Sb", "Sb", "Al", "Sb", "Al", "Ga", "Sb", "Ga", "Sb", "Sb", "Al", "Sb", "Al", "Ga", "Sb", "Ga", "Sb", "Sb", "Al", "Sb", "Al", "Ga", "Ga", "Sb", "Sb", "Sb", "Er", "Al", "Er", "Er", "Si", "Si", "Si", "Si", "Er", "Er", "Er", "Er", "Si", "Si", "Si", "Si", "Er", "Er", "Si", "Si", "Si", "Si", "Si", "Si", "Er", "Er", "Er", "Er", "Si", "Si", "Si", "Si", "Er", "Er", "Si", "Si"], "cartesian_positions_angstrom": [[-2.157, 7.886, -15.026], [2.201, 7.886, -15.025], [0.023, 12.151, -14.973], [0.023, 5.998, -14.959], [0.021, 9.81, -14.855], [0.021, 3.656, -14.853], [-2.159, 4.716, -13.148], [2.205, 4.716, -13.148], [0.022, 0.331, -12.33], [0.022, 6.476, -12.318], [-2.158, 7.942, -11.906], [2.197, 7.942, -11.906], [0.01, 10.848, -9.961], [0.01, 4.694, -9.957], [2.189, 3.159, -9.633], [-2.171, 3.158, -9.633], [0.004, 12.277, -7.666], [0.004, 6.126, -7.664], [-2.174, 7.655, -7.588], [2.185, 7.654, -7.588], [0.0, 10.772, -5.448], [2.179, 3.076, -5.448], [0.0, 4.62, -5.448], [-2.179, 3.076, -5.448], [4.358, 6.152, -3.269], [-2.179, 7.684, -3.269], [0.0, 6.152, -3.269], [2.179, 7.684, -3.269], [0.0, 10.772, -1.09], [2.179, 3.076, -1.09], [0.0, 4.62, -1.09], [-2.179, 3.076, -1.09], [4.358, 6.152, 1.09], [-2.179, 7.684, 1.09], [0.0, 6.152, 1.09], [2.179, 7.684, 1.09], [0.0, 10.772, 3.269], [2.179, 3.076, 3.269], [0.0, 4.62, 3.269], [-2.179, 3.076, 3.269], [4.358, 6.152, 5.448], [-2.179, 7.684, 5.448], [0.0, 6.152, 5.448], [2.179, 7.684, 5.448], [-0.048, 4.542, 7.53], [-2.162, 9.247, 7.623], [0.039, 10.777, 7.662], [2.15, 9.119, 7.699], [-0.074, 6.176, 9.56], [-4.237, 6.031, 9.916], [-2.173, 7.9, 9.942], [2.119, 7.645, 10.019], [-0.671, 4.45, 11.493], [2.338, 4.54, 11.714], [1.068, 10.7, 11.993], [-0.082, 1.494, 12.456], [-0.077, 7.582, 12.464], [-2.27, 8.806, 14.062], [2.07, 8.758, 14.126], [2.096, 6.37, 14.122], [-2.327, 6.419, 14.175], [-0.131, 4.55, 14.591], [-0.108, 10.682, 14.713], [-0.107, 7.592, 16.17], [-0.114, 1.455, 16.175], [-2.287, 3.41, 16.374], [2.055, 3.42, 16.352], [-2.296, 5.755, 16.605], [2.07, 5.743, 16.569], [-0.118, 10.531, 18.23], [-0.112, 4.389, 18.215], [2.069, 8.02, 18.233], [-2.29, 8.045, 18.216], [-2.292, 5.732, 19.724], [2.066, 5.733, 19.726], [-2.292, 3.406, 20.135], [2.062, 3.408, 20.138], [-0.111, 1.443, 20.232], [-0.118, 7.596, 20.236], [-0.113, 10.672, 21.921], [-0.114, 4.52, 21.921], [-2.295, 6.511, 22.02], [2.064, 6.512, 22.016], [-2.289, 8.826, 22.49], [2.07, 8.825, 22.484], [-0.114, 1.274, 23.991], [-0.112, 7.426, 23.992], [-2.29, 5.033, 23.897], [2.069, 5.036, 23.897]]}, "structure_relaxed_in_r2scan": {"lattice_angstrom": [[4.358, 6.152, 0.0], [-4.358, 6.152, 0.0], [2.054, 2.523, 40.748]], "species": ["Er", "Er", "Si", "Si", "Si", "Si", "Er", "Er", "Ga", "Ga", "Sb", "Sb", "Sb", "Sb", "Al", "Al", "Ga", "Ga", "Sb", "Sb", "Sb", "Al", "Sb", "Al", "Ga", "Sb", "Ga", "Sb", "Sb", "Al", "Sb", "Al", "Ga", "Sb", "Ga", "Sb", "Sb", "Al", "Sb", "Al", "Ga", "Sb", "Ga", "Sb", "Sb", "Al", "Sb", "Al", "Ga", "Ga", "Sb", "Sb", "Sb", "Er", "Al", "Er", "Er", "Si", "Si", "Si", "Si", "Er", "Er", "Er", "Er", "Si", "Si", "Si", "Si", "Er", "Er", "Si", "Si", "Si", "Si", "Si", "Si", "Er", "Er", "Er", "Er", "Si", "Si", "Si", "Si", "Er", "Er", "Si", "Si"], "cartesian_positions_angstrom": [[-2.157, 7.916, -15.371], [2.201, 7.915, -15.37], [0.021, 12.202, -15.084], [0.022, 6.051, -15.078], [0.02, 9.852, -14.907], [0.019, 3.699, -14.909], [-2.158, 4.787, -13.354], [2.198, 4.788, -13.355], [0.019, 0.144, -12.086], [0.019, 6.297, -12.085], [-2.161, 7.897, -12.116], [2.199, 7.897, -12.116], [0.007, 10.825, -9.81], [0.008, 4.673, -9.81], [2.187, 3.099, -9.775], [-2.171, 3.1, -9.775], [0.004, 12.304, -7.611], [0.004, 6.152, -7.61], [-2.175, 7.681, -7.626], [2.183, 7.682, -7.626], [0.0, 10.772, -5.448], [2.179, 3.076, -5.448], [0.0, 4.62, -5.448], [-2.179, 3.076, -5.448], [4.358, 6.152, -3.269], [-2.179, 7.684, -3.269], [0.0, 6.152, -3.269], [2.179, 7.684, -3.269], [0.0, 10.772, -1.09], [2.179, 3.076, -1.09], [0.0, 4.62, -1.09], [-2.179, 3.076, -1.09], [4.358, 6.152, 1.09], [-2.179, 7.684, 1.09], [0.0, 6.152, 1.09], [2.179, 7.684, 1.09], [0.0, 10.772, 3.269], [2.179, 3.076, 3.269], [0.0, 4.62, 3.269], [-2.179, 3.076, 3.269], [4.358, 6.152, 5.448], [-2.179, 7.684, 5.448], [0.0, 6.152, 5.448], [2.179, 7.684, 5.448], [-0.058, 4.578, 7.557], [-2.183, 9.243, 7.659], [0.023, 10.779, 7.628], [2.143, 9.116, 7.732], [-0.102, 6.177, 9.617], [-4.266, 5.942, 9.925], [-2.217, 7.875, 9.973], [2.118, 7.638, 10.065], [-0.652, 4.41, 11.511], [2.357, 4.489, 11.672], [0.995, 10.48, 11.84], [-0.054, 1.413, 12.456], [-0.076, 7.545, 12.458], [-2.249, 8.765, 14.008], [2.096, 8.724, 14.059], [2.121, 6.328, 14.076], [-2.3, 6.365, 14.128], [-0.088, 4.532, 14.547], [-0.082, 10.659, 14.609], [-0.078, 7.595, 16.057], [-0.102, 1.454, 16.046], [-2.263, 3.428, 16.256], [2.078, 3.426, 16.242], [-2.283, 5.76, 16.575], [2.091, 5.737, 16.533], [-0.085, 10.458, 18.129], [-0.101, 4.309, 18.125], [2.081, 8.138, 18.116], [-2.267, 8.117, 18.096], [-2.273, 5.614, 19.651], [2.083, 5.642, 19.605], [-2.276, 3.278, 20.194], [2.08, 3.302, 20.146], [-0.088, 1.371, 20.0], [-0.106, 7.523, 20.002], [-0.1, 10.705, 21.722], [-0.101, 4.554, 21.723], [-2.277, 6.814, 21.813], [2.079, 6.812, 21.796], [-2.281, 9.157, 23.226], [2.076, 9.16, 23.228], [-0.103, 1.184, 23.862], [-0.099, 7.336, 23.862], [-2.279, 5.324, 23.653], [2.081, 5.323, 23.647]]}}], "notes_on_the_results": {"notes": ["at electron barriers under 0.15 eV the Fermi level is inside r²SCAN's own conduction band, whose electrons may hold the barrier up", "a negative interface energy may mean that the two crystals gain by reacting, or may come from where a free chemical potential was put in its range. The barrier is that of the arrangements found, and another search could give a different one", "the search could add or remove atoms at the chemical potentials given, as if from a reservoir, and the interface energy includes what that gained; had the two crystals been their only source, with pure elements left over or the alloy's proportions shifted, the same cells would give 0.65 J/m², or less if those elements reacted in turn"]}, "run_times": ["structure search with the learned potential PET-MAD, 5 runs (81 to 135 atoms): 492 to 728 s each on 16 vCPUs (AMD EPYC, Intel Xeon).", "r²SCAN relaxation in our DFT code, 2 runs (81 to 89 atoms): 53 to 967 s each on 16 vCPUs (AMD EPYC, Intel Xeon).", "r²SCAN single point in our DFT code (81 atoms): 208 s on 16 vCPUs (AMD EPYC).", "r²SCAN single point in our DFT code (89 atoms): 92 s on 16 vCPUs (AMD EPYC)."]}